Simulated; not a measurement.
{"formula": "Hf4BN2", "space_group": "Cmcm", "property": "electric field gradients and quadrupole couplings", "method": {"name": "r²SCAN", "program": "dft", "known_error": "In our tests on 74 crystals, 83 quadrupole couplings of various elements lay typically 10% from the measured ones, and within 25% four times in five, though small ones can be far off."}, "notes": ["The gradients are for atoms at rest. Vzz is the tensor's principal value of largest size. A coupling is the size of eQVzz/h, for the isotope's tabulated quadrupole moment Q (Stone, IAEA, INDC(NDS)-0833, 2021). A site's number counts its element's sites in the structure's order.", "Spin–orbit coupling is left out, which can move the gradients at and beside Hf. In our tests it moved some heavy elements' by next to nothing, and Bi's in Bi₂Se₃ by over half."], "caution": "Some of these results are doubtful; see the notes after them.", "structure": {"cell": {"a": 3.276, "b": 10.559, "c": 11.003}, "sites": [["Hf", "4a", 0, 0, 0], ["Hf", "4c", 0, 0.4441, 0.25], ["Hf", "8f", 0, 0.2719, 0.6165], ["B", "4c", 0, 0.1079, 0.25], ["N", "8f", 0, 0.3649, 0.0636]], "relaxed_in": "r²SCAN", "starting_structure": "a calculated one from the Alexandria database"}, "values": {"sites": {"Hf1": {"Vzz_1e21_V_per_m2": 13.9, "asymmetry": 0.07, "isotope": "177Hf", "quadrupole_coupling_size_MHz": 1130, "highest_NQR_line_MHz": 242}, "Hf2": {"Vzz_1e21_V_per_m2": -8.64, "asymmetry": 0.35, "isotope": "177Hf", "quadrupole_coupling_size_MHz": 704, "highest_NQR_line_MHz": 149}, "Hf3": {"Vzz_1e21_V_per_m2": -9.81, "asymmetry": 0.31, "isotope": "177Hf", "quadrupole_coupling_size_MHz": 800, "highest_NQR_line_MHz": 170}, "B": {"Vzz_1e21_V_per_m2": -0.85, "asymmetry": 0.99, "isotope": "11B", "quadrupole_coupling_size_MHz": 0.838, "highest_NQR_line_MHz": 0.482}, "N": {"Vzz_1e21_V_per_m2": -1.01, "asymmetry": 0.36, "isotope": "14N", "quadrupole_coupling_size_MHz": 0.499, "highest_NQR_line_MHz": 0.419}}}, "ground_state": {"method": "r²SCAN", "program": "dft", "energy_above_hull_meV_per_atom": 57, "magnetic_order": "none"}, "notes_on_the_results": {"notes": ["By Löwdin's projections, B's p orbital along the axis of Vzz holds 0.97 electrons, and the two across it 0.91 each on average. These counts move charge from anions to cations, so they compare only between sites with like neighbours, and to about 0.03 electron. In our tests an imbalance of under 0.2 electron followed the gradient poorly.", "At Hf1, Hf2, Hf3 and N, a coarser mesh of k-points may change the gradient by up to a quarter, or by 0.04 × 10²¹ V/m² where it is small.", "Where the asymmetry is near 1, Vzz's sign and axis say little."]}, "run_times": {"this_property": ["r²SCAN single point with electric field gradients, 2 runs (14 atoms): 20 s (450 k-points) and 29 s (960 k-points) on 16 vCPUs (AMD EPYC).", "r²SCAN single point (14 atoms, 450 k-points): 23 s on 16 vCPUs (AMD EPYC).", "Together these used 19 vCPU-minutes."]}}